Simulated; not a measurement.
{"formula": "AlPO4", "space_group": "P3_121", "property": "elastic stiffness", "method": {"name": "r²SCAN, from the stresses under strains of about 1% with the atoms relaxed, at 0 K", "program": "dft", "known_error": "In our tests of r²SCAN on semiconductors and insulators without moments, the bulk modulus was typically 6% from the measured one (167 crystals), and the shear modulus 4%, mostly too high (57)."}, "notes": ["The constants are the independent ones, in Voigt's notation, with x along a and y in the plane of a and b.", "The first three moduli are a polycrystal's, as Hill's means of Reuss's and Voigt's bounds, and they give the sound speeds and the Debye temperature. The hydrostatic bulk modulus is a single crystal's, in the limit of zero pressure. The minimum conductivity is Cahill's estimate of what vibrations alone would carry in the same solid fully disordered, at high temperature, and isn't the crystal's.", "An elastically stable crystal can still have unstable vibrations.", "The remaining notes are on the crystal's structure and ground state.", "The gap in r²SCAN is typically 20 to 30% too narrow, by our tests."], "values": {"bulk_modulus_GPa": 33.1, "shear_modulus_GPa": 33.3, "young_modulus_GPa": 74.8, "poisson_ratio": 0.12, "elastically_stable": true, "elastic_constants_GPa": {"C11": 68.2, "C12": 10.7, "C13": 13.3, "C33": 89.4, "C44": 44.0, "C14": 13.1}, "density_g_per_cm3": 2.61, "hydrostatic_bulk_modulus_GPa": 32.7, "bulk_modulus_bounds_GPa": [32.7, 33.4], "shear_modulus_bounds_GPa": [30.7, 35.9], "universal_anisotropy_index": 0.87, "bulk_over_shear_modulus": 0.99, "young_moduli_along_x_y_z_GPa": [59.8, 59.8, 84.9], "linear_compressibilities_along_x_y_z_per_TPa": [11.4, 11.4, 7.81], "longitudinal_sound_speed_km_per_s": 5.45, "transverse_sound_speed_km_per_s": 3.57, "mean_sound_speed_km_per_s": 3.92, "debye_temperature_K": 496, "minimum_lattice_thermal_conductivity_W_per_m_K": 1.3}, "measured": ["Measured: C11 69.3 GPa (berlinite, single crystal).", "Measured: C11 64 GPa (experiment quoted from Chang).", "Measured: C12 10.5 GPa (berlinite, single crystal).", "Measured: C12 9.3 GPa (berlinite, single crystal, approximately constant field).", "Measured: C12 7.2 GPa (experiment quoted from Chang).", "Measured: C13 14.6 GPa (experiment quoted from Sidek et al.).", "Measured: C13 13.5 GPa (berlinite, single crystal).", "Measured: C13 13.1 GPa (berlinite, single crystal).", "Measured: C33 88.6 GPa (berlinite, single crystal).", "Measured: C33 85.8 GPa (berlinite, single crystal).", "Measured: C33 85.8 GPa (experiment quoted from Chang).", "Measured: C44 43.2 GPa (experiment quoted from Chang).", "Measured: C44 43 GPa (berlinite, single crystal).", "Measured: C44 42.9 GPa (berlinite, single crystal).", "Measured: Debye temperature 492.5 K (α-quartz type, 298 K, from elastic constants, ultrasonic pulse).", "Measured: Poisson's ratio 0.09 (α-quartz type, 298 K, Hill average from single-crystal constants, ultrasonic pulse).", "Measured: bulk modulus 36 GPa (berlinite, single crystal, isothermal, pressure derivative assumed 4, static compression).", "Measured: bulk modulus 29.3 GPa (α-quartz type, 298 K, adiabatic, Hill average from single-crystal constants, ultrasonic pulse).", "Measured: density 2.64 g/cm³ (berlinite).", "Measured: density 2.56 g/cm³ (berlinite).", "Measured: longitudinal speed of sound 5.29 km/s (α-quartz type, 298 K, Hill average from single-crystal constants, ultrasonic pulse).", "Measured: shear modulus 33 GPa (berlinite, single crystal, 298 K, isotropic average).", "Measured: shear modulus 33 GPa (berlinite, 298 K, isotropic average, constant electric field).", "Measured: transverse speed of sound 3.55 km/s (α-quartz type, 298 K, Hill average from single-crystal constants, ultrasonic pulse)."], "structure": {"cell": {"a": 4.952, "c": 10.972}, "sites": [["Al", "3a", 0.4658, 0, "1/3"], ["P", "3b", 0.4659, 0, "5/6"], ["O", "6c", 0.1229, 0.7069, 0.2694], ["O", "6c", 0.1557, 0.7413, 0.7833]], "relaxed_in": "r²SCAN", "starting_structure": "a measured one from the Crystallography Open Database"}, "ground_state": {"method": "r²SCAN", "program": "dft", "energy_above_hull_meV_per_atom": 0, "magnetic_order": "none"}, "run_times": {"this_property": ["r²SCAN relaxation in a fixed cell for the elastic constants, 5 runs (18 atoms, 108 k-points): from 7 s (3 steps) to 22 s (6 steps) on 16 vCPUs (AMD EPYC), summing to 80 s."]}}